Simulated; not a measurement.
{"material": "AlN with O on 6.25% of the anion sites and compensating vacancies on 2.08% of the cation sites, as a (0001) film at +3% biaxial strain", "series": ["AlN with 3 O on anion sites and 1 cation vacancy, in a cell of 48 formula units, as a film: the strain changes"], "method": "Plane-wave PAW DFT in our DFT code, with static nuclei, in a neutral periodic cell of 48 formula units, Al47N45O3. Structures were searched with the learned potential PET-MAD, which also proposed the steps, and relaxed on r²SCAN+rVV10's forces at the k-point (¼, ¼, ¼). Values in r²SCAN, PBEsol and LDA are each relaxed again in that functional, on its own lattice, and HSE06's are single points on the r²SCAN+rVV10 structures. Energies, gaps and charges are taken on four k-points that include Γ, after a search for lower electronic states, which also tries spin in the main method, and in the others if the gap is narrow. A gap is between the last filled and the first empty level there, a defect's included. The smooth cutoff is centred at 570 eV, or 510 eV in HSE06. The film is a bulk cell with no surfaces, whose plane is held at this strain from the same composition's stress-free wurtzite phase (positive is tensile). Its height is free. Coordinations are Hoppe's effective ones, with their weighted bond lengths. PET-MAD tried each compensating vacancy or guest anion on each site in turn, separately in each stress-free phase. The layered structure is the wurtzite's own cell, relaxed with each column's mean buckling held at zero, so it needn't be a minimum. Two cells' levels are lined up by the mean electrostatic potential at their N atoms. There is no vibrational, surface or interface energy.", "known_errors": ["The checks against measurements give mean differences, for r²SCAN+rVV10 unless another method is named. Our marks were set beforehand. A value's is in brackets, and changes between compositions or stresses have to be within 50% of their size, with 80% going the right way.", "The lattice constant a, against AlScN and GaScN films: 0.8% off on 13 values (mark 1%); the changes are 31% off; 9 of 9 go the right way. This met our marks.", "The ratio c/a, against AlScN, AlBN, GaScN and ZnMgO films: 0.9% off on 20 values (mark 1.5%); the changes are 33% off; 12 of 12 go the right way. This met our marks.", "The HSE06 gap, against AlScN, AlBN, AlYN and ZnMgO films: 12% off on 13 values (mark 10%); the changes are 39% off; 7 of 8 go the right way. This missed our marks.", "The dopant's share past which rock salt is lower than wurtzite, against where it first appears in films: 33% off on 4 values (mark 25%). This missed our marks. It's 49% against 35 to 40% in AlScN, 37% against 58% in ZnMgO, and 19% against 30% in AlCrN.", "Other dopants weren't checked, nor the effects of vacancies or strain.", "VASP's r²SCAN+rVV10 differs by 1% on 7 energies (of 339 meV per formula unit on average).", "In undoped crystals, on 33 energies (of 350 meV per formula unit on average), the differences from the RPA are 3% for r²SCAN+rVV10, 5% for r²SCAN, 9% for PBEsol, 6% for LDA and 4% for HSE06.", "A doped cell's stress-free phases are searched twice, the second time harder. So a lower form may remain.", "Another quasi-random arrangement of the dopants changed 36 energies between phases by 5% on average, and 27 meV per formula unit at most."], "energy_over_the_wurtzite_phase_meV_per_formula_unit": {"layered hexagonal (held flat)": {"r²SCAN+rVV10": 194.3, "r²SCAN": 202.5, "PBEsol": 165.1, "LDA": 163.1, "HSE06": 195.2, "methods_agree_on_the_sign": "yes"}}, "lowest_of_these": {"r²SCAN+rVV10": "wurtzite", "r²SCAN": "wurtzite", "PBEsol": "wurtzite", "LDA": "wurtzite", "HSE06": "wurtzite"}, "changes": {"from": "AlN with O on 6.25% of the anion sites and compensating vacancies on 2.08% of the cation sites, as a (0001) film at 0% biaxial strain", "the layered hexagonal (held flat) phase's energy over the wurtzite phase's, in meV per formula unit": {"r²SCAN+rVV10": -209.9, "r²SCAN": -206.9, "PBEsol": -200.4, "LDA": -209.3, "HSE06": -206.8, "methods_agree_on_the_sign": "yes"}, "the wurtzite phase's gap, in eV": {"r²SCAN+rVV10": -0.31, "r²SCAN": -0.31, "PBEsol": -0.26, "LDA": -0.27, "HSE06": -0.33, "methods_agree_on_the_sign": "yes"}, "the wurtzite phase's last filled and first empty levels, in eV": {"HSE06": [0.07, -0.26]}}, "phases": {"wurtzite": {"search": "PET-MAD relaxed 17 starts, of which 17 kept this phase, and r²SCAN+rVV10 refined 1.", "r²SCAN+rVV10": {"a_A": 3.197, "c_A": 4.866, "c_over_a": 1.522, "mean_u": 0.3917, "least_and_most_buckling_of_a_column_A": [0.31, 0.56], "volume_per_cation_site_A3": 21.54, "by_element": {"Al": {"coordination": 4.0, "bond_A": 1.91, "bader_charge_e": 2.5}, "N": {"coordination": 4.0, "bond_A": 1.914, "bader_charge_e": -2.49}, "O": {"coordination": 3.0, "bond_A": 1.836, "bader_charge_e": -1.76}}, "mean_stress_in_the_plane_GPa": 12.2}, "r²SCAN": {"a_A": 3.201, "c_A": 4.876}, "PBEsol": {"a_A": 3.207, "c_A": 4.868}, "LDA": {"a_A": 3.182, "c_A": 4.828}, "gap_eV": {"r²SCAN+rVV10": 3.58, "r²SCAN": 3.58, "PBEsol": 2.93, "LDA": 3.19, "HSE06": 4.31}, "lowest_sites_found": [{"what": "cation vacancy", "bonded_sites": ["N", "O", "O", "O"]}, {"what": "O", "bonded_sites": ["Al", "Al", "Al", "vacancy"], "nearest_vacancy_A": 1.9}, {"what": "O", "bonded_sites": ["Al", "Al", "Al", "vacancy"], "nearest_vacancy_A": 1.9}, {"what": "O", "bonded_sites": ["Al", "Al", "Al", "vacancy"], "nearest_vacancy_A": 1.9}]}, "layered hexagonal (held flat)": {"r²SCAN+rVV10": {"a_A": 3.197, "c_A": 4.236, "c_over_a": 1.325, "mean_u": 0.5, "least_and_most_buckling_of_a_column_A": [0.0, 0.0], "volume_per_cation_site_A3": 18.75, "by_element": {"Al": {"coordination": 4.2, "bond_A": 1.892, "bader_charge_e": 2.53}, "N": {"coordination": 4.2, "bond_A": 1.894, "bader_charge_e": -2.53}, "O": {"coordination": 3.0, "bond_A": 1.849, "bader_charge_e": -1.76}}, "mean_stress_in_the_plane_GPa": -14.3}, "r²SCAN": {"a_A": 3.201, "c_A": 4.245}, "PBEsol": {"a_A": 3.207, "c_A": 4.245}, "LDA": {"a_A": 3.182, "c_A": 4.2}, "gap_eV": {"r²SCAN+rVV10": 4.16, "r²SCAN": 4.17, "PBEsol": 3.44, "LDA": 3.73, "HSE06": 4.89}, "last_filled_and_first_empty_levels'_shifts_from_the_wurtzite_phase_eV": {"HSE06": [0.34, 0.92]}}}, "r²SCAN+rVV10_structure_of_the_wurtzite_phase": {"cell_A": [[9.591, 0.0, 0.0], [0.0, 11.075, 0.0], [0.0, 0.0, 9.733]], "fractional_positions": {"Al": "0.0000 0.0002 0.9999; 0.1667 0.2497 0.0002; 0.0000 0.1664 0.2499; 0.1663 0.4168 0.2496; 0.0000 0.0001 0.5009; 0.1661 0.2505 0.5003; 0.0000 0.1671 0.7503; 0.1654 0.4170 0.7508; 0.0000 0.5008 0.0002; 0.1682 0.7509 0.9991; 0.0000 0.6673 0.2493; 0.1663 0.9170 0.2511; 0.0000 0.5005 0.4996; 0.1667 0.7501 0.4996; 0.0000 0.6682 0.7500; 0.1650 0.9180 0.7503; 0.3371 0.9982 0.0024; 0.5000 0.2481 0.9994; 0.3327 0.1671 0.2513; 0.5000 0.4163 0.2496; 0.3327 0.0004 0.4985; 0.5000 0.2499 0.4997; 0.3305 0.1684 0.7499; 0.5000 0.4148 0.7501; 0.3339 0.4999 0.9999; 0.5000 0.7535 0.0021; 0.3333 0.6659 0.2512; 0.5000 0.9166 0.2421; 0.3329 0.4992 0.5002; 0.5000 0.7490 0.4985; 0.3330 0.6631 0.7498; 0.6630 0.9982 0.0024; 0.8333 0.2497 0.0002; 0.6673 0.1670 0.2513; 0.8336 0.4168 0.2496; 0.6673 0.0004 0.4985; 0.8339 0.2505 0.5003; 0.6695 0.1684 0.7499; 0.8346 0.4170 0.7508; 0.6661 0.4999 0.9999; 0.8318 0.7509 0.9991; 0.6667 0.6659 0.2512; 0.8337 0.9170 0.2511; 0.6671 0.4992 0.5002; 0.8333 0.7501 0.4996; 0.6670 0.6631 0.7498; 0.8350 0.9180 0.7503", "N": "0.0000 0.9996 0.1955; 0.1665 0.2503 0.1956; 0.0000 0.1664 0.4456; 0.1662 0.4168 0.4451; 0.0000 0.0000 0.6961; 0.1651 0.2518 0.6957; 0.0000 0.1668 0.9457; 0.1664 0.4169 0.9460; 0.0000 0.5008 0.1955; 0.1672 0.7502 0.1950; 0.0000 0.6672 0.4456; 0.1663 0.9162 0.4467; 0.0000 0.5019 0.6954; 0.1696 0.7516 0.6953; 0.0000 0.6679 0.9450; 0.1679 0.9178 0.9441; 0.3300 0.0019 0.2003; 0.5000 0.2495 0.1952; 0.3334 0.1675 0.4468; 0.5000 0.4165 0.4457; 0.5000 0.2464 0.6952; 0.3326 0.1654 0.9438; 0.5000 0.4154 0.9453; 0.3332 0.4996 0.1954; 0.5000 0.7463 0.2002; 0.3324 0.6662 0.4469; 0.5000 0.9165 0.4500; 0.3324 0.4973 0.6957; 0.3349 0.6666 0.9436; 0.5000 0.9166 0.9711; 0.6700 0.0018 0.2003; 0.8335 0.2503 0.1956; 0.6666 0.1675 0.4469; 0.8338 0.4168 0.4451; 0.8349 0.2518 0.6957; 0.6674 0.1654 0.9438; 0.8336 0.4169 0.9460; 0.6668 0.4996 0.1954; 0.8328 0.7502 0.1950; 0.6675 0.6662 0.4468; 0.8337 0.9162 0.4467; 0.6676 0.4973 0.6957; 0.8303 0.7516 0.6953; 0.6651 0.6666 0.9436; 0.8321 0.9178 0.9441", "O": "0.3055 0.0145 0.6849; 0.5000 0.7206 0.6848; 0.6945 0.0144 0.6849"}}, "run_times": ["one phase's search with PET-MAD, and its r²SCAN+rVV10 relaxations in our DFT code, 2 runs (95 atoms): 491 to 1,293 s each on 8 vCPUs (AMD EPYC).", "one phase's r²SCAN+rVV10 relaxations in our DFT code as a clamped film, with starts and steps from PET-MAD (95 atoms): 106 s on 8 vCPUs (Intel Xeon).", "one route's r²SCAN+rVV10 relaxations and elastic bands in our DFT code, with starts and steps from PET-MAD (95 atoms): 424 s on 8 vCPUs (AMD EPYC 9755).", "r²SCAN+rVV10 single points in our DFT code, with a search for lower electronic states and Bader charges (95 atoms): 224 s on 8 vCPUs (AMD EPYC 9755).", "the phases, bands and saddle relaxed again in r²SCAN, in our DFT code, with steps from PET-MAD (95 atoms): 336 s on 8 vCPUs (AMD EPYC 9755).", "r²SCAN single points in our DFT code, with a search for lower electronic states (95 atoms): 88 s on 8 vCPUs (AMD EPYC 9755).", "the phases, bands and saddle relaxed again in PBEsol, in our DFT code, with steps from PET-MAD (95 atoms): 280 s on 8 vCPUs (AMD EPYC 9755).", "PBEsol single points in our DFT code, with a search for lower electronic states (95 atoms): 39 s on 8 vCPUs (AMD EPYC 9755).", "the phases, bands and saddle relaxed again in LDA, in our DFT code, with steps from PET-MAD (95 atoms): 171 s on 8 vCPUs (AMD EPYC 9755).", "LDA single points in our DFT code, with a search for lower electronic states (95 atoms): 36 s on 8 vCPUs (AMD EPYC 9755).", "HSE06 single points in our DFT code, with a search for lower electronic states (95 atoms): 21 s on one H100."]}